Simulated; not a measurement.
{"formula": "SrPtP", "space_group": "P-6m2", "property": "optical response and colour of a metal", "method": {"name": "r²SCAN", "program": "dft", "known_error": "In our tests on 21 metals, its reflectance near 633 nm missed the measured one by 4 percentage points in the median, but by 19 to 28 in copper, TiN and AuAl₂, and in an earlier test by 38 in VN."}, "notes": ["The spectrum is that of independent particles, without local fields or spin–orbit coupling. The free electrons' damping isn't calculated, but taken as 0.1 eV. The transitions between bands are smeared by 0.1 eV, and their lifetimes, which would smooth peaks and dips, are left out.", "The lowest plasmon is taken as the first energy at which ε₁ rises through zero with an ε₂ under 2, or under 5 if that zero is sharp. The strongest peak of energy loss can lie far higher."], "structure": {"cell": {"a": 4.095, "c": 4.544}, "sites": [["Sr", "1a", 0, 0, 0], ["Pt", "1d", "1/3", "2/3", 0.5], ["P", "1f", "2/3", "1/3", 0.5]], "relaxed_in": "r²SCAN", "starting_structure": "a calculated one from the Materials Project"}, "values": {"unscreened_plasma_energy_of_free_electrons_eV": 5.11, "least_unscreened_plasma_energy_over_polarisations_eV": 1.52, "polarisation_of_plasmon_and_onset": "across c", "lowest_plasmon_eV": 1.08, "interband_onset_eV": 1.06, "width_of_clear_window_above_plasmon_eV": 0.0, "reflectance_percent": {"450 nm": 45, "550 nm": 57, "633 nm": 59, "650 nm": 59}, "permittivity_at_633_nm": {"ε1": -7.1, "ε2": 7.1}, "interband_ε2": {"0.5 eV": 0.0, "0.75 eV": 0.04, "1 eV": 0.2, "1.25 eV": 16, "1.5 eV": 28, "2 eV": 6.1, "3 eV": 3.3, "5 eV": 6.6}, "plasmonic_quality_−ε1/ε2_at_633_nm": 1.0, "colour_CIELAB": {"L*": 80, "a*": 0, "b*": 11, "C*": 11}, "sunlight_absorbed_by_an_opaque_piece_percent": 47, "daylight_through_a_10_nm_film_percent": 45, "width_of_hyperbolic_range_eV": 0.93, "absorption_of_a_small_sphere_in_water_um2_per_um3": {"400 to 700 nm": 30, "700 to 1350 nm": 3.7}, "mean_interband_ε2_from_800_to_2500_nm": 8.9}, "ground_state": {"method": "r²SCAN", "program": "dft", "energy_above_hull_meV_per_atom": 16, "magnetic_order": "none"}, "notes_on_the_results": {"notes": ["A reflectance is a flat surface's at normal incidence, and the colour is that of its mirror reflection in daylight. They and ε are means over polarisations. The film is free-standing, and the sunlight is AM1.5G. The sphere is far smaller than the wavelength, and a value for a range is a mean over photon energy.", "The crystal is so anisotropic that the film is calculated from the whole tensor of ε, and not from its mean. The film's value is the daylight that passes through flat grains which are much wider than the wavelength, averaged over all their orientations, for unpolarised light that falls face on. A single crystal 10 nm thick would pass 32 to 58%, depending on its orientation. A film whose grains are far smaller than its thickness would pass 46%, by Bruggeman's effective medium. We haven't tested either model of the grains against a measured film, and grains of a size between them can give a value outside both.", "The free electrons' plasma energy is 5.11 eV (6.2 across c and 1.5 along c). The plasmon is given for light polarised across c, where the crystal conducts best. With the transitions between bands, the lowest plasmon lies at 1.08 eV, where that polarisation's ε₁ rises through zero and ε₂, with the free electrons' part, is 4.5. With such a loss a zero counts only if its width is under a fifth of its energy, and this one's width is 0.06 eV, which depends on the assumed damping. By axis, the lowest plasmons are: 1.08 eV across c and 0.54 eV along c.", "Up to 8 eV, the mean ε₂ of the transitions between bands has local peaks of 32 at 1.4 eV and 6.6 at 5.0 eV. For light polarised across c, the ε₂ of the transitions between bands first reaches 1 at 1.06 eV. It is over 1 at the plasmon, so no clear window, in which it would stay under 1, opens there.", "At 633 nm, by axis, ε is −15 + 10i across c and 8.7 + 1.1i along c. Depending on the polarisation, it reflects 77% across c and 25% along c, a contrast of 52 points.", "Between 0.5 and 5 eV, a small sphere of it in water absorbs with its most prominent peak at 3.00 eV, where its cross-section for each volume is 62 μm² per μm³ and ε is −2.5 + 3.2i for the polarisation that absorbs most. The sphere's plasmon needs ε₁ near −3.5 and a small ε₂.", "From 1.64 eV to 2.57 eV the crystal is hyperbolic: ε₁ is negative for one polarisation and positive for another, and in both larger in size than ε₂. The loss matters least at 2.12 eV, where ε is −11 + 6.7i across c and 9.2 + 1.3i along c. Its lower end is set by the negative ε₁, and just beyond it ε is −25 + 25i across c. Its upper end is set by the negative ε₁, and just beyond it ε is −4.8 + 4.8i across c. The next widest such range is from 0.59 to 1.05 eV.", "The remaining notes are on the crystal's structure and ground state.", "The crystal lies 16 meV per atom above another structure of this formula, one built by analogy with a form of BaPtP, in space group P2_13."]}, "run_times": {"this_property": ["r²SCAN single point with independent-particle optics (3 atoms, 1,210 k-points, 47 bands, k·p interpolation between the k-points): 34 s on 4 vCPUs (AMD EPYC)."]}}